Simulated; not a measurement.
{"formula": "LaRhAsN", "space_group": "P4/nmm", "property": "plasma frequency and Fermi velocity", "method": {"name": "r²SCAN", "program": "The DFT code and BoltzTraP2 26.3.1", "known_error": "In our tests on 28 metals, its plasma frequencies missed the measured ones by 13% in the median and were mostly too high, most of all in the magnets Fe and FeSn, at 1.7 and 2.6 times the measured."}, "notes": ["BoltzTraP2 interpolated the bands from 360 irreducible k-points. The sums over the Fermi surface are at 300 K, without spin–orbit coupling. The plasma frequency is Drude's, unscreened. All electrons are taken to have one mean free path λ, which isn't calculated. Correlations that make electrons heavier are left out.", "These are the figures of the magnetic order that is given, and can change much with that order."], "caution": "The crystal's structure or ground state is in some doubt; see the notes after the results.", "structure": {"origin_choice": 2, "cell": {"a": 3.984, "c": 8.604}, "sites": [["La", "2c", 0.25, 0.25, 0.3441], ["Rh", "2a", 0.75, 0.25, 0], ["As", "2c", 0.25, 0.25, 0.8389], ["N", "2c", 0.25, 0.25, 0.6211]], "relaxed_in": "r²SCAN", "starting_structure": "a calculated one from the Alexandria database"}, "values": {"plasma_frequency_eV": 2.21, "rms_fermi_velocity_1e5_m_per_s": 2.93, "resistivity_times_mean_free_path_1e-16_ohm_m2": 32.2, "lowest_plasma_frequency_eV": 1.91, "highest_plasma_frequency_eV": 2.71, "resistivity_times_mean_free_path_along_best_axis_1e-16_ohm_m2": 21.3, "resistivity_times_mean_free_path_along_worst_axis_1e-16_ohm_m2": 43.4, "spin_polarisation_of_current_percent": 16}, "ground_state": {"method": "r²SCAN", "program": "dft", "energy_above_hull_meV_per_atom": 0, "magnetic_order": "ferromagnetic", "kind_of_order_is_decided_in_this_method": false}, "notes_on_the_results": {"notes": ["The plasma frequency is 1.91 eV in the ab plane and 2.71 along c, with a root mean square of 2.21.", "The resistivity times λ is 43.4 × 10⁻¹⁶ Ω m² in the ab plane and 21.3 along c, with a harmonic mean of 32.2.", "The mean plasma frequency is 1.68 eV for the majority spin and 1.43 eV for the minority spin, which add in squares. In these sums the two spins have 0.25 and 0.13 states per eV and atom, with root-mean-square velocities of 2.74 and 3.26 × 10⁵ m/s. With one relaxation time, the current's spin polarisation is 16%, in favour of the majority spin.", "The remaining notes are on the crystal's structure and ground state.", "The magnetic order is undecided, since the lowest states are too close to rank with confidence. DFT often gives a metal weak moments that the real one lacks, so this one's may not be real."]}, "run_times": {"this_property": ["r²SCAN single point with band energies, 5 runs (8 atoms, 648 k-points, spin-polarised): from 15 s (bands at 65 k-points) to 25 s (bands at 360 k-points) on 16 vCPUs (AMD EPYC), summing to 97 s.", "BoltzTraP2, band interpolation and Boltzmann transport, 3 runs (8 atoms, 8 bands): from 4 s (360 irreducible k-points) to 5 s (147 irreducible k-points) on 4 vCPUs (AMD EPYC), summing to 14 s.", "Together these used 27 vCPU-minutes."]}}